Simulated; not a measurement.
{"formula": "Sr2AgSn6", "space_group": "Amm2", "property": "orbital make-up of the electronic states", "method": {"name": "r²SCAN, with Löwdin's projections of the states", "program": "our DFT code", "known_error": "In our tests on 61 crystals, our DFT code and VASP agreed within 0.05 eV on a centre and 1 point on a share nine times in ten, but another choice of orbitals often changes a share by 10 to 60% of itself, and typically moves a centre by 0.1 eV, or by 0.3 for an early metal's d and 0.7 for a metal's p."}, "notes": ["Our DFT code projects the states on free atoms' orbitals, made orthogonal by Löwdin's method, and our own script averages over energy, so counts and shares are approximate.", "A shell's centre is the mean energy of the middle 80% of its filled states, over all its element's atoms, and its marks are the means around their 10% and 90% points. Its count includes its share of the bonds, so a formally empty shell has one too.", "Energies are from the Fermi level, and states are counted down to −12 eV, or −17 for Sn 5s and Sn 5p. A shell may have gaps between its marks, so its centre is a mean and needn't be a level. Weight in a distant band can pull a mark far out, and the centre too.", "Densities of states are of both spins, and are converged to about 5%, except beside narrow peaks and in dips. Those at the Fermi level are averaged over about 0.1 eV, so beside a steep edge they take in its tail.", "The rest of the states lies in shells that aren't named, such as most elements' outer s, or in no orbital, as between the atoms. Most metals' empty p shells aren't projected on, so their neighbours' counts and shares take in part of that weight.", "The empty d shell of Sr is projected on for the shares, and not for the counts.", "The d shell of Sr is wide enough to take in part of the neighbours' states, so its weight at the Fermi level can be too high.", "These states are calculated without spin–orbit coupling, which would split Sn 5p.", "The remaining notes are on the crystal's structure and ground state.", "r²SCAN puts grey tin, the reference for Sn, about 0.1 eV per atom too far below white tin, the metal (against the real difference in Mehl et al., arXiv:2010.07168). So a metal's formation energy can be about 0.1 eV too high for each Sn atom, as our fit to measured intermetallics also finds, with a wide scatter. That changes its energy above the hull only where elemental Sn is a competing phase."], "values": {"filled_shells": {"Ag 4d": {"electrons_per_atom": 9.8, "centre_eV": -5.57, "lower_mark_eV": -6.4, "upper_mark_eV": -4.6}, "Sn 5s": {"electrons_per_atom": 1.6, "centre_eV": -7.16, "lower_mark_eV": -9.5, "upper_mark_eV": -3.0}, "Sn 5p": {"electrons_per_atom": 2.9, "centre_eV": -2.46, "lower_mark_eV": -6.8, "upper_mark_eV": -0.6}}, "states_at_the_fermi_level_per_eV_per_atom": 0.37, "mean_states_per_eV_per_atom_in_ranges_from_the_fermi_level": {"−1.5 to 0 eV": 0.51, "−0.3 to 0 eV": 0.38, "0 to 0.3 eV": 0.33, "0 to 1.5 eV": 0.37}, "shares_at_the_fermi_level_percent": {"Sn 5p": 65, "Sr 4d": 22, "Sn 5s": 7, "Ag 4d": 2, "the rest": 4}, "states_at_the_fermi_level_per_eV_per_atom_of_its_element": {"Sr 4d": 0.36, "Ag 4d": 0.05, "Sn 5s": 0.039, "Sn 5p": 0.36}}, "structure": {"cell": {"a": 4.624, "b": 4.53, "c": 25.305}, "sites": [["Sr", "2a", 0, 0, 0], ["Sr", "2a", 0, 0, 0.3368], ["Ag", "2b", 0.5, 0, 0.554], ["Sn", "2a", 0, 0, 0.6177], ["Sn", "2a", 0, 0, 0.7314], ["Sn", "2b", 0.5, 0, 0.1188], ["Sn", "2b", 0.5, 0, 0.2325], ["Sn", "2b", 0.5, 0, 0.4477], ["Sn", "2b", 0.5, 0, 0.8796]], "relaxed_in": "r²SCAN", "starting_structure": "a calculated one from the Alexandria database"}, "ground_state": {"method": "r²SCAN", "program": "our DFT code", "energy_above_hull_meV_per_atom": 55, "magnetic_order": "none"}, "notes_on_the_results": {"notes": ["Within 1.5 eV of the Fermi level the density of states, per eV and atom and averaged over about 0.1 eV, is highest (0.66) at the lower end of that range. Within 1.5 eV of the Fermi level it is lowest (0.29) at +0.35 eV."]}, "run_times": {"this_property": ["Our DFT code, r²SCAN single point with density of states, 2 runs (9 atoms, 8×8×8 k-mesh, 3,150-point k-mesh for the density of states): 96 s to 1.8 min each on 16 vCPUs (AMD EPYC).", "Of these, the runs added for the analysis of the shells (methods run: r²SCAN) used 26 vCPU-minutes.", "Of these, the runs added for the analysis of the Fermi level (methods run: r²SCAN) used 29 vCPU-minutes.", "A calculation may also rest on runs that weren't added for it."]}}